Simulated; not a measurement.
{"formula": "Cs2Zn2Si8O19", "space_group": "C2", "property": "refractive index and optical absorption", "method": {"name": "r²SCAN by independent particles, moved to HSE06's gap, without excitons, local fields, phonons or spin–orbit coupling", "program": "dft", "known_error": "In our tests on 54 crystals with direct gaps over 1.2 eV, it missed the refractive index measured below the gap by 3% on average, while Abbe numbers were about a quarter too high, and absorption near the edge was often only half the measured."}, "notes": ["The onsets share the error of HSE06's gap. In our tests on 19 crystals other than halides to which it gave over 6 eV, HSE06 missed the measured gap, mostly an edge of absorption, by 0.65 eV on average, and was usually too narrow.", "The remaining notes are on the crystal's structure and ground state.", "The gap in r²SCAN is typically 20 to 30% too narrow, by our tests."], "values": {"refractive_index_at_long_wavelengths": 1.58, "electronic_permittivity": 2.51, "refractive_index_at_589_nm": 1.59, "refractive_index_at_589_nm_by_polarisation": {"at 37° from a": 1.59, "along b": 1.59, "at 20° from c": 1.6}, "birefringence_at_long_wavelengths": 0.011, "birefringence_at_589_nm": 0.011, "abbe_number": 75, "onset_of_direct_absorption_at_1_per_μm_eV": 6.56, "onset_above_band_gap_eV": 0.29, "onset_of_direct_absorption_at_10_per_μm_eV": 8.29, "direct_absorption_at_589_nm_per_μm": 0, "efficiency_of_an_ideal_solar_cell_0.5_μm_thick_by_direct_absorption_percent": 0.0}, "structure": {"cell": {"a": 13.953, "b": 5.199, "c": 12.591, "beta": 107.25}, "sites": [["Cs", "4c", 0.1345, 0, 0.1523], ["Zn", "4c", 0.2015, 0.0065, 0.9093], ["Si", "4c", 0.0036, 0.663, 0.3324], ["Si", "4c", 0.0742, 0.5078, 0.9225], ["Si", "4c", 0.1298, 0.169, 0.4306], ["Si", "4c", 0.1949, 0.9044, 0.6521], ["O", "2a", 0, 0.5737, 0], ["O", "4c", 0.0164, 0.6347, 0.8005], ["O", "4c", 0.0503, 0.3997, 0.3929], ["O", "4c", 0.0814, 0.9008, 0.3723], ["O", "4c", 0.0882, 0.2054, 0.9158], ["O", "4c", 0.0978, 0.7194, 0.637], ["O", "4c", 0.1623, 0.1407, 0.5638], ["O", "4c", 0.1809, 0.6599, 0.9705], ["O", "4c", 0.2255, 0.2264, 0.3875], ["O", "4c", 0.2411, 0.9991, 0.7767]], "relaxed_in": "r²SCAN", "starting_structure": "a guess, made by putting other elements into another crystal's structure, and relaxing or resizing it with learned potentials"}, "ground_state": {"method": "r²SCAN", "program": "dft", "energy_above_hull_meV_per_atom": 9, "magnetic_order": "none"}, "notes_on_the_results": {"notes": ["Every transition is moved up by 1.23 eV, which makes the least direct gap 6.45 eV, as in HSE06. The band gap in HSE06 is 6.27 eV, and without phonons nothing is absorbed between the two.", "The transition across r²SCAN's least direct gap, at Γ, is weak: its Kane energy 2|p|²/m is 0.46 eV, as a mean over polarisations. The first transition at that point whose mean Kane energy is 1 eV or more lies 2.12 eV higher.", "Some polarisation reaches 1 per μm at 6.49 eV, and at 6.73 eV all of them do, a spread of 0.25 eV. The first polarisation lies along b and the last at 53° from a, 90° apart."]}, "run_times": {"this_property": ["HSE06 single point with band energies (31 atoms, 15 k-points, bands at 6 k-points): 86 s on 16 vCPUs (Intel Xeon).", "r²SCAN single point with independent-particle optics (31 atoms, 48 k-points, 24-point k-mesh for the optics, 187 bands, k·p interpolation between the k-points): 30 s on 16 vCPUs (Intel Xeon).", "r²SCAN single point with independent-particle optics (31 atoms, 48 k-points, 1 k-point for the optics, 59 empty bands): 27 s on 16 vCPUs (Intel Xeon).", "Together these used 38 vCPU-minutes."]}}